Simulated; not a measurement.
{"formula": "RaYbAgS3", "space_group": "C2/m", "property": "relaxed structure and formation energy", "method": {"name": "r²SCAN", "program": "our DFT code", "known_error": "On compounds other than oxides and halides in our tests, it missed measured formation enthalpies by 0.06 eV per atom and volumes by 1.6% on average."}, "notes": ["The values with spin–orbit coupling rest on a further run, with no atom moved and the spins started along c. All the others leave it out. In our tests on six compounds, our DFT code and VASP differed by 0.01 eV per atom on average in the coupling's effect on the formation energy.", "The hull is built from a list of measured and predicted phases of these elements, in the same method. Most of those were relaxed by a learned potential and then loosely by DFT, which in a few left the potential's cell as it was.", "In our tests the cohesive energies of 22 transition metals missed by 0.4 eV per atom on average, and a compound carries its elements' errors in proportion.", "The states at the Fermi level are averaged over about 0.1 eV.", "A label such as S1 counts that element's sites, in the structure's order.", "Our list of phases has no other structure of this formula, so none was compared.", "Nearly all the compounds of Ra from which the hull is built are copies of like elements' compounds, so a missing competing phase is likelier than usual.", "r²SCAN binds trivalent Yb too weakly, by about 0.6 eV for each Yb atom beyond its usual error, and divalent YbCl₂ by 0.4, in our tests against measurement. It also puts Yb's filled 4f levels too high, which narrows the gap of a compound of divalent Yb or closes it.", "Radium has no stable isotope, so this crystal is radioactive.", "r²SCAN can give a metal moments that are too large, or that the real one lacks, and can choose the wrong order."], "caution": "Some of these results are doubtful; see the notes after them.", "structure": {"cell": {"a": 17.377, "b": 4.119, "c": 8.708, "beta": 103.65}, "sites": [["Ag", "4i", 0.0066, 0, 0.7033], ["Ra", "4i", 0.3605, 0, 0.9316], ["Yb", "4i", 0.3363, 0, 0.4234], ["S", "2a", 0, 0, 0], ["S", "2d", 0, 0.5, 0.5], ["S", "4i", 0.1681, 0, 0.7889], ["S", "4i", 0.1718, 0, 0.3711]], "relaxed_in": "r²SCAN", "before_relaxation": {"source": "a guess, made by putting other elements into another crystal's structure, with its cell estimated from like compounds, by learned potentials and a fit to DFT's volumes", "space_group": "C2/m", "cell": {"a": 17.42, "b": 4.118, "c": 8.581, "beta": 103.3}, "sites": [["Ag", "4i", 0.0144, 0, 0.7078], ["Ra", "4i", 0.3628, 0, 0.9274], ["Yb", "4i", 0.3355, 0, 0.4197], ["S", "2a", 0, 0, 0], ["S", "2d", 0, 0.5, 0.5], ["S", "4i", 0.1722, 0, 0.8001], ["S", "4i", 0.173, 0, 0.3696]]}}, "values": {"formation_energy_eV_per_atom": -1.684, "energy_above_hull_meV_per_atom": 5, "cohesive_energy_eV_per_atom": 4.22, "band_gap_eV": 0.0, "states_at_fermi_level_per_eV_per_atom": 0.8, "unenhanced_sommerfeld_coefficient_mJ_per_K2_per_mol_of_atoms": 1.89, "density_g_per_cm3": 6.61, "volume_Å3_per_atom": 25.23, "magnetic_order": "ferromagnetic", "kind_of_order_is_decided_in_this_method": false, "net_moment_μB_per_formula_unit": 0.97, "formation_energy_with_spin_orbit_eV_per_atom": -1.697, "band_gap_with_spin_orbit_eV": 0.0, "states_at_fermi_level_with_spin_orbit_per_eV_per_atom": 0.84, "dimensions_of_bonding": 3, "is_polar": false, "nearest_neighbours_Å": {"Ag–S": 2.61, "Yb–S": 2.75, "Ra–S": 3.13}, "neighbours": {"Ag": "5 S at 2.61 to 3.01 Å [distorted AgS₅ trigonal bipyramid]", "Ra": "7 S at 3.13 to 3.31 Å", "Yb": "6 S (2 at 2.75, 3 at 2.76 and 1 at 2.79 Å) [YbS₆ octahedron, angles 83 to 97°]", "S1": "2 Ag at 2.61 Å (180° apart) and 4 Ra at 3.13 Å", "S2": "4 Ag at 2.70 Å and 2 Yb at 2.76 Å", "S3": "1 Ag at 2.73 Å, 2 Yb at 2.76 Å and 3 Ra (1 at 3.28 and 2 at 3.31 Å)", "S4": "3 Yb (2 at 2.75 and 1 at 2.79 Å), 1 Ag at 3.01 Å and 2 Ra at 3.29 Å"}, "shortest_distances_of_other_pairs_Å": {"Ag–Ag": 3.49, "Ag–Yb": 3.78}, "lowest_mixture_of_other_formulas": [{"formula": "RaYb2S4", "space_group": "Pnma", "share_of_atoms": 0.467, "formation_energy_eV_per_atom": -2.157, "structure_is_by_analogy": true}, {"formula": "Ra2YbAg5S6", "space_group": "C2/m", "share_of_atoms": 0.467, "formation_energy_eV_per_atom": -1.139, "structure_is_by_analogy": true}, {"formula": "RaS", "space_group": "Fm-3m", "share_of_atoms": 0.067, "formation_energy_eV_per_atom": -2.269, "structure_is_by_analogy": true}], "energy_above_that_mixture_meV_per_atom": 5}, "notes_on_the_results": {"notes": ["DFT reaches this structure both by itself and after a learned potential has taken the relaxation's first steps. No distortion of lower symmetry was looked for, except any that an order of spins or orbitals brings, so the crystal may be unstable against one.", "Through its 5 S, Ag shares edges with 1 Ag, 4 Ra and 4 Yb, and corners with 5 Ag (Ag–S–Ag 99 to 180°), 1 Ra and 1 Yb. Through its 7 S, Ra shares faces with 2 Ra, edges with 4 Ag, 3 Ra and 4 Yb, and corners with 1 Ag, 2 Ra and 4 Yb. Through its 6 S, Yb shares edges with 4 Ag, 4 Ra and 4 Yb, and corners with 1 Ag, 4 Ra and 1 Yb (Yb–S–Yb 180°).", "The formation energy is relative to fcc Ag, bcc Ra, fcc Yb and orthorhombic S₈.", "The relaxed crystal is itself among the listed phases, one built by analogy with a form of BaTbAgS₃.", "The magnetic order is undecided, since the lowest states are too close to rank with confidence.", "With an open 4f shell on Yb, the crystal may really have a gap: in our tests r²SCAN left none in NaYbS₂, to which HSE06 gave 2.2 eV."]}, "run_times": {"relaxation_and_ground_state": ["The learned potential PET-MAD, first guess at the structure, which DFT may not use (12 atoms): 9 s on 4 vCPUs (AMD EPYC).", "Our DFT code, r²SCAN single point, 3 runs (12 atoms): from 2.0 min (120 k-points, light settings) to 4.4 min (36 k-points, spin-polarised) on 4 vCPUs (Intel Xeon), summing to 10 min.", "Our DFT code, r²SCAN single point, 16 runs (spin-polarised): from 74 s (12 atoms, 120 k-points, light settings) to 7.5 min (24 atoms, 144 k-points) on 16 vCPUs (Intel Xeon), summing to 56 min.", "Our DFT code, r²SCAN relaxation, 3 runs (12 atoms, spin-polarised): from 4.6 min (60 k-points, 6 steps) to 13 min (144 k-points, 9 steps) on 16 vCPUs (Intel Xeon), summing to 24 min.", "Our DFT code, r²SCAN single point with band energies, 2 runs (12 atoms, 288 k-points, spin-polarised): 3.8 min (bands at 16 k-points) and 5.6 min (bands at 214 k-points) on 16 vCPUs (Intel Xeon).", "Our DFT code, r²SCAN single point with density of states (12 atoms, 80 k-points, 640-point k-mesh for the density of states, spin-polarised): 2.9 min on 16 vCPUs (Intel Xeon).", "Our DFT code, r²SCAN+SOC single point with density of states (12 atoms, 80 k-points, 640-point k-mesh for the density of states): 41 min on 16 vCPUs (Intel Xeon).", "Together these used 36 vCPU-hours."]}}